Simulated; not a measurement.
{"formula": "SmMnTeO6", "space_group": "Cc", "property": "effective masses", "method": {"name": "r²SCAN+U without spin–orbit coupling or phonons, as the bare bands' conductivity masses, averaged over each edge's carriers at 300 K", "program": "Our DFT code and BoltzTraP2 26.3.1"}, "notes": ["A carrier's mass is the harmonic mean over directions.", "The distance to the next band is the least at one k-point, among the states within 0.1 eV of the edge.", "A density-of-states mass is that of one band with both spins which would hold as many carriers.", "Real 4f levels, which are left out, can lie within the gap, and then take the place of a band edge.", "The moments are held in their order, which a real crystal may have lost at 300 K. Another order, even of nearly the same energy, can halve or double a heavy mass.", "These masses can depend strongly on the U, and with the same U two codes differed by a quarter in one of our tests. Real carriers in such a crystal may hop as small polarons, which are left out.", "Coordinates of k are in the reciprocal axes of the conventional cell.", "The remaining notes are on the crystal's structure and ground state.", "Sm is calculated as trivalent, with its 4f electrons held in the core, so their moment and levels are left out. Its PAW file is pslibrary's, regenerated with an added f projector that was set by agreement with VASP.", "Sm's empty 4f level may really lie below the conduction band, and narrow the gap.", "VASP's runs for spin–orbit coupling didn't start from the ground state's filling of the orbitals, and with a U they may have ended in others.", "In our tests on oxides, the gap in r²SCAN with a U missed measured ones by 0.5 eV on average, and was about as often too wide as too narrow.", "The ground state's values with spin–orbit coupling are our DFT code's without it, plus the changes that VASP finds in r²SCAN+U, since our DFT code can't add it with our PAW files that hold 4f electrons in the core.", "r²SCAN+U can choose the wrong magnetic order, or give one to a crystal that really has none."], "caution": "Some of these results are doubtful; see the notes after them.", "structure": {"cell": {"a": 5.105, "b": 9.108, "c": 9.989, "beta": 90.96}, "sites": [["Sm", "4a", 0, 0.0014, 0], ["Mn", "4a", 0.0001, 0.3351, 0.2495], ["Te", "4a", -0.0016, 0.3335, 0.7492], ["O", "4a", 0.1289, 0.4788, 0.6319], ["O", "4a", 0.1727, 0.1804, 0.6477], ["O", "4a", 0.1795, 0.1876, 0.143], ["O", "4a", 0.2944, 0.3263, 0.8656], ["O", "4a", 0.3172, 0.3138, 0.3559], ["O", "4a", 0.358, 0.0038, 0.3503]], "relaxed_in": "r²SCAN+U (U = 1.7 eV on Mn)", "starting_structure": "a guess, made by putting other elements into another crystal's structure, and relaxing or resizing it with learned potentials"}, "values": {"electron_mass_mₑ": 7.4, "electron_masses_by_direction_mₑ": {"at 9° from the normal to the bc plane": 5.0, "along b": 6.2, "at 9° from c": 24}, "electron_density_of_states_mass_mₑ": 6.9, "effective_density_of_conduction_states_at_300_K_per_cm3": 4.6e+20, "conduction_bottom_at": "near k = (0.42, 0.42, 0.33)", "distance_to_the_next_conduction_band_of_its_spin_eV": 0.0, "distance_to_the_conduction_bottom_of_the_other_spin_eV": 1.02, "hole_mass_mₑ": 5.0, "hole_masses_by_direction_mₑ": {"along b": 3.6, "at 25° from [10−1]": 3.9, "at 11° from [101]": 15}, "hole_density_of_states_mass_mₑ": 3.2, "effective_density_of_valence_states_at_300_K_per_cm3": 1.4e+20, "valence_top_at": "Γ", "distance_to_the_next_valence_band_of_its_spin_eV": 0.0, "distance_to_the_valence_top_of_the_other_spin_eV": 1.68}, "ground_state": {"method": "r²SCAN+U", "program": "our DFT code", "energy_above_hull_meV_per_atom": 0, "magnetic_order_without_4f_moments": "ferromagnetic", "kind_of_order_is_decided_in_this_method": false}, "notes_on_the_results": {"notes": ["The gap of these bands, 1.32 eV, is well under HSE06's, 2.89, but HSE06 can overstate the gaps of such compounds, so either may be the nearer.", "The remaining notes are on the crystal's structure and ground state.", "The magnetic order is undecided, since the lowest states are too close to rank with confidence."], "on_the_method": {"known_error": "We have no test on magnets or on bands as narrow as its electrons' and holes', whose masses depend strongly on the functional and the U, and whose real carriers often hop as small polarons."}}, "run_times": {"this_property": ["Our DFT code, r²SCAN+U single point with band energies, 6 runs (18 atoms, 192 k-points, spin-polarised): from 23 s (bands at 1 k-point) to 1.7 min (bands at 299 k-points) on 16 vCPUs (Intel Xeon), summing to 6.5 min.", "BoltzTraP2, band interpolation and Boltzmann transport (18 atoms, 4 bands, 361 irreducible k-points): 8 s on 4 vCPUs (AMD EPYC).", "Together these used 1.7 vCPU-hours."]}}